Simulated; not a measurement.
{"material": "amorphous La₅₄Y₂₄Al₂₂ oxynitride with 48% N", "nominal_atomic_percent": {"Al": 9.96, "La": 24.44, "N": 26.28, "O": 28.47, "Y": 10.86}, "how_its_cells_were_made": "The learned potential PET-MAD-S 1.6 cooled 6 melts of about 98 atoms (starting temperature 3700 to 4400 K) at 80 to 270 K/ps, with its pressure corrected to DFT's, to 45% of their starting temperature, and then to 300 K in a few ps. VASP, in r²SCAN+rVV10 without spin, then relaxed each glass's atoms and volume at 0 K. Springs kept the hot anions from pairing. So fast a quench leaves more disorder than a real glass has, and the composition may really crystallise or unmix.", "cell": "Number 5 of 6. One cell's values scatter about the glass's.", "atoms_in_the_cell": {"Al": 10, "La": 25, "N": 27, "O": 30, "Y": 12}, "structure": {"method": "A learned potential's quench, last relaxed in r²SCAN+rVV10 by our DFT code.", "cubic_cell_side_angstrom": 11.95, "positions_angstrom": {"Al": [[5.82, 3.64, 1.56], [8.09, 9.23, 5.17], [3.36, 4.02, 7.08], [6.2, 10.71, 7.21], [7.26, 9.47, 0.78], [4.63, 8.28, 2.01], [9.17, 8.0, 0.17], [7.8, 4.97, 5.98], [1.4, 6.35, 6.94], [9.16, 4.03, 7.93]], "La": [[9.87, 2.66, 10.78], [9.23, 3.32, 2.46], [3.7, 2.9, 11.11], [7.53, 6.54, 3.15], [1.81, 7.76, 4.26], [4.46, 10.56, 4.72], [6.26, 6.28, 11.69], [3.67, 2.06, 3.67], [3.06, 6.16, 9.88], [11.59, 6.04, 0.41], [8.51, 6.9, 9.12], [5.16, 7.4, 7.01], [5.12, 9.61, 10.27], [0.74, 3.56, 8.98], [4.19, 11.7, 1.13], [10.55, 8.86, 2.87], [8.09, 1.05, 8.22], [0.77, 2.74, 1.21], [0.69, 11.9, 3.68], [7.84, 11.89, 3.07], [11.13, 10.04, 6.56], [4.47, 0.88, 8.54], [10.55, 11.57, 0.27], [1.65, 9.14, 0.78], [0.03, 8.2, 9.49]], "N": [[0.66, 7.54, 2.11], [7.6, 3.39, 6.94], [4.73, 4.6, 0.39], [7.51, 8.34, 11.23], [8.97, 7.81, 4.53], [8.42, 1.75, 4.21], [9.05, 5.71, 7.17], [6.28, 10.92, 0.37], [3.23, 5.8, 6.45], [0.93, 10.94, 8.0], [6.48, 9.41, 5.9], [10.24, 7.3, 10.81], [10.7, 3.77, 0.63], [2.64, 4.24, 3.16], [3.59, 11.54, 10.68], [9.12, 9.74, 1.0], [1.06, 5.81, 8.67], [10.5, 2.78, 7.97], [11.55, 2.58, 3.76], [6.83, 10.57, 8.92], [1.89, 4.3, 11.72], [8.99, 0.31, 10.36], [6.32, 0.55, 6.79], [3.92, 3.78, 8.85], [6.06, 6.29, 9.22], [0.46, 6.03, 5.33], [3.6, 9.72, 2.49]], "O": [[8.72, 1.3, 1.15], [11.4, 0.34, 5.8], [2.1, 1.54, 8.85], [11.91, 10.68, 1.92], [4.25, 7.64, 0.35], [6.36, 5.86, 5.45], [1.74, 3.22, 6.69], [5.5, 1.99, 0.9], [7.33, 4.6, 1.46], [8.45, 4.28, 9.58], [8.83, 4.87, 4.47], [4.41, 3.21, 5.85], [0.3, 9.62, 4.55], [9.81, 9.05, 8.34], [9.1, 10.54, 4.61], [5.53, 0.47, 3.64], [1.42, 7.38, 11.21], [0.19, 10.16, 11.01], [9.37, 6.95, 1.61], [6.33, 1.96, 9.71], [3.48, 8.71, 5.68], [2.59, 0.32, 5.17], [0.07, 1.42, 11.2], [2.3, 1.02, 2.11], [4.32, 6.81, 3.01], [6.43, 8.43, 2.03], [3.6, 8.24, 8.89], [0.88, 8.11, 7.05], [4.4, 10.7, 7.49], [5.6, 3.56, 3.34]], "Y": [[1.36, 11.82, 10.08], [6.22, 4.08, 8.76], [4.41, 5.15, 4.48], [2.55, 9.51, 7.49], [10.19, 2.11, 5.49], [10.25, 6.3, 5.47], [1.29, 0.92, 6.88], [8.64, 10.07, 9.94], [7.09, 0.87, 11.6], [1.06, 4.05, 4.71], [6.48, 2.19, 5.31], [3.01, 5.6, 1.37]]}}, "density": {"method": "The volume that VASP's r²SCAN+rVV10 gave after the learned potential's quench.", "known_error": "It was 4% from the measured density (root mean square) in 45 oxide glasses and dense films.", "g_per_cm3": 5.52}, "thermal_conductivity": {"method": "Calculated by the harmonic theory of Allen and Feldman, in r²SCAN+rVV10 without spin, by our plane-wave PAW DFT code. That relaxed the cell's atoms again at its volume, to 0.003 eV/Å, and found its force constants by perturbation theory, at 500 eV and Γ. They were interpolated to 4×4×4 wavevectors, with the long-ranged forces of the Born charges. A mode's diffusivity sums its couplings to the others by the heat flux, and we gave that sum's delta function a Gaussian's standard deviation of 0.87 meV, which is four spacings of the lower half of the modes. The modes have Bose–Einstein statistics, and the structure is frozen at every temperature. Anharmonicity, the long free paths of sound waves, any electrons' heat and a film's interfaces are left out.", "known_error": "It usually reads low, and it failed its check on films. For about 55 bulk oxide glasses at room temperature, it gave a median 0.8 of the measured value, and 0.65 to 1.1 for eight in ten. About a quarter of those were measured as diffusivities, which we multiplied by our own heat capacities. For 19 oxide and nitride films the median was 0.8 too, but that range was 0.5 to 1.6, and it predicted the changes between one laboratory's films no better than assuming none. In–Zn and In–Ga–Zn oxides read 0.45 to 0.75, and no oxide of Hf or Zr could be checked. Other temperatures are nearly unchecked, and the cold values can be much lower still, as Si₃N₄'s was at 100 K.", "cautions": ["Some of these results are doubtful; see the notes after them."], "at_300_k_w_per_m_k": 0.72, "along_x_y_and_z_at_300_k_w_per_m_k": [0.702, 0.736, 0.723], "by_temperature_w_per_m_k": {"100 K": 0.402, "150 K": 0.533, "200 K": 0.621, "250 K": 0.68, "300 K": 0.72, "400 K": 0.768, "500 K": 0.793, "600 K": 0.808}, "notes_on_the_results": {"cautions": ["In this cell, the Bragg reflections are near or over our limit for a glass, so there may be some crystalline order.", "In this cell, some interpolated modes away from Γ are imaginary, and are left out."]}}, "dielectric_response": {"method": "Perturbation theory in r²SCAN+rVV10 by our DFT code, on a shifted 2×2×2 mesh, with the ions' part from the harmonic modes at Γ. One soft mode can dominate that part in a cell.", "known_error": "These weren't themselves checked against measurements. In 356 oxide cells both constants were a median 2% above those of a method in VASP, whose static constant erred by about 25% against measured oxides. That one was 1.6 to 1.8 times too high for five of nine films with much La or Zr, and only 0.4 to 0.6 of the four highest measured constants, those of Nb₂O₅, SrTa₂O₆, LaLuO₃ and a bismuth borate.", "electronic_dielectric_constant": 5.3, "static_dielectric_constant": 27.3, "mean_born_charges_e": {"Al": 2.44, "La": 3.97, "N": -3.19, "O": -2.64, "Y": 3.46}}, "notes_on_the_results": {"remarks": ["1 of the 6 melts showed Bragg peaks at first, and ended amorphous only when cooled again, faster."]}, "run_times": ["r²SCAN+rVV10 relaxation, perturbation theory with a field and Allen–Feldman sums in our DFT code (104 atoms): 723 s on 16 vCPUs (AMD EPYC)."]}